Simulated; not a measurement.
{"formula": "Ag2HgSiTe3Se", "space_group": "Cm", "property": "surface energy and band edges", "of": {"face": "(1 1 0)", "terminations": ["Hg, with Te at 0.50 Å beneath it as cut", "Te, with Ag at 0.71 Å and Se at 1.06 Å beneath it as cut"]}, "method": {"name": "r²SCAN+rVV10 on a slab", "program": "dft"}, "notes": ["The cut breaks 4.7 Ag–Te (2.72 to 2.80 Å), 2.4 Hg–Se (3.16 Å) and 2.4 Hg–Te (2.80 Å) bonds per nm², for the two new faces together.", "The slab's two sides differ, so its energy and stress are their means, and any pair of numbers is in the order of the terminations.", "The slab is bare and stoichiometric. A learned potential (PET-OMat) chose its cut.", "The values leave out spin–orbit coupling.", "The remaining notes are on the crystal's structure and ground state.", "r²SCAN+rVV10 puts Cu's and Ag's filled d levels too high, so such a compound's gap is typically 0.6 to 1.1 eV too narrow, and can close."], "caution": "Some of these results are doubtful; see the notes after them.", "values": {"mean_surface_energy_J_per_m2": null, "ionisation_energy_eV": null, "electron_affinity_eV": null}, "structure": {"cell": {"a": 8.889, "b": 8.701, "c": 7.447, "beta": 125.55}, "sites": [["Ag", "4b", 0, 0.2259, 0], ["Hg", "2a", 0.4059, 0, 0.4877], ["Si", "2a", 0.9628, 0, 0.532], ["Te", "2a", 0.3158, 0, 0.7897], ["Te", "4b", 0.3719, 0.2748, 0.27], ["Se", "2a", 0.8376, 0, 0.7218]], "relaxed_in": "r²SCAN+rVV10", "starting_structure": "a calculated one from the Open Quantum Materials Database", "slab": {"atoms": 64, "thickness_A": 22.2, "surface_cell": {"a": 7.46, "b": 11.52, "gamma": 78.7}}}, "ground_state": {"method": "r²SCAN+rVV10", "program": "dft", "energy_above_hull_meV_per_atom": 45, "magnetic_order": "none"}, "notes_on_the_results": {"notes": ["As cut, the slab has an electric field inside, from a polar cut or from charge that passes between its sides, and it wasn't relaxed. Another termination of this face needn't have one. Such a field tilts a slab's levels, and makes its energy depend on its thickness. So its figures are unreliable, and none is given as a value.", "The remaining notes are on the crystal's structure and ground state.", "The crystal's relaxation moved far from the starting structure."], "on_the_method": {"known_error": "None applies, since it gives no value."}}, "run_times": {"this_property": ["The learned potential PET-OMat, first guess at the structure, which DFT may not use (8 atoms): 9 s on 4 vCPUs (AMD EPYC).", "The learned potential PET-OMat, screening and relaxations of candidate slabs, 4 runs (at most 128 atoms): from 67 s (1 face) to 5.6 min (12 faces) on 16 vCPUs, summing to 11 min.", "r²SCAN+rVV10 single point, 24 runs: from 27 s (16 atoms, 64 k-points) to 9.4 min (64 atoms, 40 k-points, cell with vacuum) on 16 vCPUs (AMD EPYC), summing to 69 min.", "r²SCAN+rVV10 single point, 4 runs: from 22 s (8 atoms, 150 k-points) to 87 s (16 atoms, 84 k-points) on 4 vCPUs, summing to 3.2 min.", "r²SCAN+rVV10 single point (48 atoms, 12 k-points, cell with vacuum): 5 s on one H100 GPU.", "r²SCAN+rVV10 relaxation in a fixed cell, 5 runs (6 k-points, cell with vacuum): from 83 s (48 atoms, 7 steps) to 3.3 min (64 atoms, 9 steps) on 16 vCPUs (AMD EPYC), summing to 13 min.", "r²SCAN+rVV10 relaxation in a fixed cell (48 atoms, 6 k-points, cell with vacuum, 6 steps): 8 s on one H100 GPU.", "r²SCAN+rVV10 single point with band energies, 3 runs (64 atoms, 12 k-points, bands at 17 k-points, cell with vacuum): 4.2 to 4.5 min each on 16 vCPUs (AMD EPYC), summing to 13 min.", "r²SCAN+rVV10 single point with band energies (8 atoms, 75 k-points, bands at 1 k-point): 16 s on 4 vCPUs (AMD EPYC).", "HSE06 single point with band energies (8 atoms, 75 k-points, bands at 3 k-points): 34 s on 16 vCPUs (AMD EPYC).", "HSE06 single point (8 atoms, 75 k-points): 1.8 min on 16 vCPUs (Intel Xeon).", "HSE06 single point (48 atoms, 6 k-points, cell with vacuum): 47 min on 32 vCPUs (AMD EPYC).", "Together these used 54 vCPU-hours and 13 s of an H100.", "These runs were for 7 cuts of its faces together."]}}